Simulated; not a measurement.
{"formula": "NiMnSnSe3", "space_group": "P2_1/m", "property": "electric field gradients and quadrupole couplings", "method": {"name": "r²SCAN+rVV10", "program": "our DFT code", "known_error": "In our tests on 74 crystals, none a known magnet or with a U, 83 quadrupole couplings lay typically 10% from the measured ones, but small ones can be far off, and in four salts with nearly degenerate d orbitals Fe's Mössbauer splittings were mostly 1.6 to 3 times too large."}, "notes": ["The gradients are for atoms at rest. Vzz is the tensor's principal value of largest size. A coupling is the size of eQVzz/h, for the isotope's tabulated quadrupole moment Q (Stone, IAEA, INDC(NDS)-0833, 2021). A site's number counts its element's sites in the structure's order.", "Spin–orbit coupling is left out, which can move the gradients at and beside Sn. In our tests it moved some heavy elements' by next to nothing, and Bi's in Bi₂Se₃ by over half.", "The gradient at Ni is less sure than the known error says. In our repeats of gradients over 0.3 × 10²¹ V/m² that passed our other checks, our DFT code's and VASP's sizes differed by over a quarter at 17 of 48 sites of Ni and 12 of 44 of Ir, against 4% of all others.", "The gradients are those of the magnetic state, whose order, uneven filling of the orbitals or slight distortion can give a site a gradient or an asymmetry that the structure's symmetry forbids. Where it makes a site's atoms differ, the largest is given. An NQR line leaves out the hyperfine field of that order, which would split it.", "The remaining notes are on the crystal's structure and ground state.", "Without a U, r²SCAN+rVV10 can turn an insulating sulfide or selenide with moments into a metal, as r²SCAN did GaV₄S₈ in our tests, though most such metals had no gap in HSE06 either.", "r²SCAN+rVV10 can give a metal moments that are too large, or that the real one lacks, and can choose the wrong order."], "caution": "Some of these results are doubtful; see the notes after them.", "values": {"sites": {"Ni": {"Vzz_1e21_V_per_m2": 2.48, "asymmetry": 0.09, "isotope": "61Ni", "quadrupole_coupling_size_MHz": 9.71, "highest_NQR_line_MHz": 4.86}, "Mn": {"Vzz_1e21_V_per_m2": -1.29, "asymmetry": 0.88, "Vzz_axis": "towards a neighbouring Se", "isotope": "55Mn", "quadrupole_coupling_size_MHz": 10.3, "highest_NQR_line_MHz": 2.78}, "Sn": {"Vzz_1e21_V_per_m2": -18.6, "asymmetry": 0.02}, "Se1": {"Vzz_1e21_V_per_m2": 5.98, "asymmetry": 0.11}, "Se2": {"Vzz_1e21_V_per_m2": -12.5, "asymmetry": 0.12}, "Se3": {"Vzz_1e21_V_per_m2": 5.07, "asymmetry": 0.72}}}, "structure": {"cell": {"a": 7.708, "b": 3.962, "c": 8.723, "beta": 100.25}, "sites": [["Ni", "2e", 0.09, 0.25, -0.0203], ["Mn", "2e", 0.6595, 0.25, 0.64], ["Sn", "2e", 0.1658, 0.25, 0.7002], ["Se", "2e", 0.1197, 0.25, 0.3816], ["Se", "2e", 0.5725, 0.25, 0.3342], ["Se", "2e", 0.7782, 0.25, 0.9438]], "relaxed_in": "r²SCAN+rVV10", "starting_structure": "a calculated one from the Alexandria database"}, "ground_state": {"method": "r²SCAN+rVV10", "program": "our DFT code", "energy_above_hull_meV_per_atom": 98, "magnetic_order": "ferrimagnetic"}, "notes_on_the_results": {"notes": ["By Löwdin's projections, Mn's d orbitals hold 5.37 electrons, and dxy + dx²−y² − (dxz + dyz)/2 − dz² is 0.00, with z along the axis of Vzz. These counts move charge from anions to cations, so they compare only between sites with like neighbours, and to about 0.03 electron. A positive imbalance makes Vzz more positive, but uneven p orbitals, which aren't counted, often outweigh it.", "At Ni, Sn, Se1, Se2 and Se3, a coarser mesh of k-points may change the gradient by up to a quarter, or by 0.04 × 10²¹ V/m² where it is small.", "Where the asymmetry is near 1, Vzz's sign and axis say little.", "The remaining notes are on the crystal's structure and ground state.", "The crystal's relaxation moved far from the starting structure.", "The crystal's strongest bonds, judged by their lengths, formed layers before its relaxation, and now form a three-dimensional network."]}, "run_times": {"this_property": ["Our DFT code, r²SCAN+rVV10 single point with electric field gradients, 2 runs (12 atoms, spin-polarised): 2.0 min (336 k-points) and 3.4 min (672 k-points) on 16 vCPUs (Intel Xeon).", "Our DFT code, r²SCAN+rVV10 single point (12 atoms, 360 k-points, spin-polarised): 2.1 min on 16 vCPUs (Intel Xeon).", "Together these used 2.0 vCPU-hours."]}}